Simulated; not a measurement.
{"formula": "Ag3PtRh3O8", "space_group": "C2/m", "property": "spin–orbit splittings at the band edges", "method": {"name": "r²SCAN with spin–orbit coupling", "program": "dft", "known_error": "In our tests on 11 semiconductors with no atom heavier than tellurium, r²SCAN's split-off energies were typically 5% under the measured ones (in Carrier and Wei, arXiv:cond-mat/0403409), while its gaps are usually too narrow, and its spin splittings have had only one test against measurement (Sakano et al., arXiv:1205.3005)."}, "notes": ["The bands, and so the gap, were made self-consistent with spin–orbit coupling, with no atom moved.", "The crystal has an inversion, which with time reversal keeps every level twofold, so no band's spins are split.", "Coordinates of k are in the reciprocal axes of the conventional cell.", "The remaining notes are on the crystal's structure and ground state.", "r²SCAN puts Cu's and Ag's filled d levels too high, so such a compound's gap is typically 0.8 to 1.5 eV too narrow, and can close."], "structure": {"cell": {"a": 10.671, "b": 6.165, "c": 7.183, "beta": 120.31}, "sites": [["Ag", "2a", 0, 0, 0], ["Ag", "4e", 0.25, 0.25, 0], ["Pt", "2d", 0, 0.5, 0.5], ["Rh", "2c", 0, 0, 0.5], ["Rh", "4f", 0.25, 0.25, 0.5], ["O", "4i", 0.1114, 0, 0.3373], ["O", "4i", 0.3887, 0, 0.6607], ["O", "8j", 0.1372, 0.2518, 0.6609]], "relaxed_in": "r²SCAN", "starting_structure": "a calculated one from the Alexandria database"}, "values": {"r²SCAN_gap_without_the_coupling_eV": 0.82, "r²SCAN_gap_with_the_coupling_eV": 0.85, "valence_top_at": "near k = (1.11, 0, −0.28)", "conduction_bottom_at": "near k = (0.35, 0.4, −0.1)", "valence_spin_splitting_meV": 0, "valence_spin_splitting_coefficient_α_eV_Å": 0, "conduction_spin_splitting_meV": 0, "conduction_spin_splitting_coefficient_α_eV_Å": 0}, "ground_state": {"method": "r²SCAN", "program": "dft", "energy_above_hull_meV_per_atom": 49, "magnetic_order": "none"}, "notes_on_the_results": {"notes": ["Without the coupling, neither edge is a threefold level that lies clear of the other bands, so no split-off energy is given."]}, "run_times": {"this_property": ["r²SCAN+SOC single point with band energies (15 atoms, 72 k-points, with a search for the band edges over many further k-points): 19 s on 16 vCPUs (AMD EPYC)."]}}